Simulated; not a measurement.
{"formula": "Be4B", "space_group": "P4/nmm", "property": "the elastic constants, and the bulk, shear and Young's moduli", "method": {"name": "small strains, starting from the crystal as relaxed in BEEF-vdW", "program": "VASP 6.6.1", "run_in": "BEEF-vdW", "as_run": ["VASP strained the relaxed crystal, in BEEF-vdW."], "in_general": "The cell is strained slightly along each independent direction, its atoms are relaxed, and the elastic constants are read from the stresses, in the ground state's own method and magnetic order. The moduli are Hill's means for a dense polycrystal at 0 K. They say how a perfect crystal gives at first, and nothing of when it yields or breaks. Our DFT code, VASP or ABINIT gives the forces and stresses, and our own scripts fit the constants to them. Outside our DFT code they also relax the atoms, and they correct VASP's stress for its cutoff."}, "notes": ["VASP strained the relaxed crystal, in BEEF-vdW."], "structure": {"origin_choice": 2, "cell": {"a": 3.342, "c": 7.022}, "sites": [["Be", "2a", 0.75, 0.25, 0], ["Be", "2c", 0.25, 0.25, 0.4826], ["Be", "4f", 0.75, 0.25, 0.3039], ["B", "2c", 0.25, 0.25, 0.1677]], "relaxed_in": "BEEF-vdW", "starting_structure": "a measured one from the Crystallography Open Database"}, "values": {"bulk_modulus_in_GPa": 144, "shear_modulus_in_GPa": 154, "Young's_modulus_in_GPa": 341}, "notes_on_the_results": {"notes": ["Elastic constants in GPa (atoms relaxed under strains of about 2%, x along a and y in the plane of a and b): C₁₁ = 387, C₁₂ = −10.3, C₁₃ = 61.8, C₃₃ = 300, C₄₄ = 183, C₆₆ = 108.", "A polycrystal, by Hill's mean: bulk modulus 144 GPa, shear modulus 154 GPa, Young's modulus 341 GPa, Poisson's ratio 0.11."]}, "run_times": {"this_calculation": ["The learned potential PET-OMat, finite-difference Hessian to precondition DFT's relaxation, 4 runs (10 atoms): 13 to 15 s each on 4 vCPUs (AMD EPYC), summing to 56 s.", "VASP, BEEF-vdW relaxation in a fixed cell for the elastic constants, 4 runs (10 atoms, 2,312 k-points): from 2.5 min (3 steps) to 11 min (6 steps) on 16 vCPUs, summing to 28 min.", "Together these used 7.7 vCPU-hours."]}}